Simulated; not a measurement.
{"formula": "CsIF6", "space_group": "R-3", "property": "spin–orbit splittings at the band edges", "method": {"name": "r²SCAN with spin–orbit coupling", "program": "dft", "known_error": "In our tests on 11 semiconductors with no atom heavier than tellurium, r²SCAN's split-off energies were typically 5% under the measured ones (in Carrier and Wei, arXiv:cond-mat/0403409), while its gaps are usually too narrow, and its spin splittings have had only one test against measurement (Sakano et al., arXiv:1205.3005)."}, "notes": ["The bands, and so the gap, were made self-consistent with spin–orbit coupling, with no atom moved.", "The crystal has an inversion, which with time reversal keeps every level twofold, so no band's spins are split.", "Coordinates of k are in the reciprocal axes of the conventional cell.", "The remaining notes are on the crystal's structure and ground state.", "The gap of a halide in r²SCAN is typically 25 to 35% too narrow, by our tests.", "With spin–orbit coupling a gap in r²SCAN is usually too narrow, so it needn't be nearer the real one than the gap without."], "values": {"r²SCAN_gap_without_the_coupling_eV": 4.41, "r²SCAN_gap_with_the_coupling_eV": 3.99, "valence_top_at": "zone-boundary point k = (0.5, 0, 0.5)", "conduction_bottom_at": "zone-boundary point k = (0.5, 0, 0.5)", "valence_spin_splitting_meV": 0, "valence_spin_splitting_coefficient_α_eV_Å": 0, "conduction_spin_splitting_meV": 0, "conduction_spin_splitting_coefficient_α_eV_Å": 0}, "structure": {"cell": {"a": 7.993, "c": 8.201}, "sites": [["Cs", "3a", 0, 0, 0], ["I", "3b", 0, 0, 0.5], ["F", "18f", 0.0512, 0.2216, 0.645]], "relaxed_in": "r²SCAN", "starting_structure": "a calculated one from the Alexandria database"}, "ground_state": {"method": "r²SCAN", "program": "dft", "energy_above_hull_meV_per_atom": 13, "magnetic_order": "none"}, "notes_on_the_results": {"notes": ["Without the coupling, the conduction edge at the zone-boundary point k = (0.5, 0, 0.5) has three levels within 592 meV. With it, the second pair of levels there lies 833 meV higher than the first, and the third 1.21 eV higher. The closest fit to one threefold level has a split-off energy of 934 meV. That doesn't count as a value, since levels so far apart may be unrelated, and fit by chance.", "Without the coupling, the valence edge isn't a threefold level that lies clear of the other bands, so it gets no split-off energy."]}, "run_times": {"this_property": ["r²SCAN+SOC single point with band energies (8 atoms, 81 k-points, with a search for the band edges over many further k-points): 5 s on 16 vCPUs (AMD EPYC)."]}}